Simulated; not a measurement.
{"formula": "K3ScIn2O6", "space_group": "C2/m", "property": "refractive index and optical absorption", "method": {"name": "r²SCAN by independent particles, moved to HSE06's gap, without excitons, local fields, phonons or spin–orbit coupling", "program": "dft", "known_error": "In our tests on 54 crystals with direct gaps over 1.2 eV, it missed the refractive index measured below the gap by 3% on average, while Abbe numbers were about a quarter too high, and absorption near the edge was often only half the measured."}, "notes": ["The remaining notes are on the crystal's structure and ground state.", "The gap in r²SCAN is typically 20 to 30% too narrow, by our tests."], "structure": {"cell": {"a": 5.676, "b": 9.831, "c": 6.405, "beta": 107.18}, "sites": [["K", "2a", 0, 0, 0], ["K", "4g", 0, 0.3321, 0], ["Sc", "2d", 0, 0.5, 0.5], ["In", "4h", 0, 0.1666, 0.5], ["O", "4i", 0.2359, 0, 0.6842], ["O", "8j", 0.2241, 0.3372, 0.6839]], "relaxed_in": "r²SCAN", "starting_structure": "a calculated one from the Alexandria database"}, "values": {"refractive_index_at_long_wavelengths": 1.86, "electronic_permittivity": 3.47, "refractive_index_at_589_nm": 1.9, "refractive_index_at_589_nm_by_polarisation": {"perpendicular to the ab plane": 1.84, "along b": 1.93, "along a": 1.93}, "birefringence_at_long_wavelengths": 0.083, "birefringence_at_589_nm": 0.092, "abbe_number": 34, "onset_of_direct_absorption_at_1_per_μm_eV": 4.58, "onset_above_band_gap_eV": 0.35, "onset_of_direct_absorption_at_10_per_μm_eV": 5.09, "direct_absorption_at_589_nm_per_μm": 0, "efficiency_of_an_ideal_solar_cell_0.5_μm_thick_by_direct_absorption_percent": 0.0}, "ground_state": {"method": "r²SCAN", "program": "dft", "energy_above_hull_meV_per_atom": 21, "magnetic_order": "none"}, "notes_on_the_results": {"notes": ["Every transition is moved up by 0.92 eV, which makes the least direct gap 4.48 eV, as in HSE06. The band gap in HSE06 is 4.23 eV, and without phonons nothing is absorbed between the two.", "The transition across r²SCAN's least direct gap, at Γ, is forbidden or nearly so: its Kane energy 2|p|²/m is under 0.01 eV. The first transition at that point whose mean Kane energy is 1 eV or more lies 0.13 eV higher.", "The polarisations' onsets lie close together: their spread, from where one reaches 1 per μm to where all do, is 0.02 eV.", "Up to 11 eV, the mean ε₂, smoothed by 0.1 eV, has peaks of 3.2 at 6.9 eV, 4.2 at 7.7 eV and 4.6 at 9.3 eV.", "The onsets share the error of HSE06's gap. In our tests on crystals other than halides to which it gave 4 to 6 eV, HSE06 missed 14 measured band gaps by 0.4 eV on average, nearly always too narrow, and 28 edges of absorption by as much, either way."]}, "run_times": {"this_property": ["HSE06 single point with band energies (12 atoms, 30 k-points, bands at 7 k-points): 9 s on 16 vCPUs (Intel Xeon).", "r²SCAN single point with independent-particle optics (12 atoms, 100 k-points, 92 bands, k·p interpolation between the k-points): 51 s on 4 vCPUs (Intel Xeon).", "r²SCAN single point with independent-particle optics (12 atoms, 100 k-points, 1 k-point for the optics, 27 empty bands): 16 s on 4 vCPUs (Intel Xeon).", "Together these used 6.9 vCPU-minutes."]}}